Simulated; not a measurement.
{"formula": "C14H15Cl2N3Zn", "space_group": "P-1", "property": "orbital make-up of the electronic states", "method": {"name": "r²SCAN+rVV10, with Löwdin's projections of the states", "program": "our DFT code", "known_error": "In our tests on 61 crystals, our DFT code and VASP agreed within 0.05 eV on a centre and 1 point on a share nine times in ten, but another choice of orbitals often changes a share by 10 to 60% of itself, and typically moves a centre by 0.1 eV, or by 0.3 for an early metal's d and 0.7 for a metal's p."}, "notes": ["Our DFT code projects the states on free atoms' orbitals, made orthogonal by Löwdin's method, and our own script averages over energy, so counts and shares are approximate.", "A shell's centre is the mean energy of the middle 80% of its filled states, over all its element's atoms, and its marks are the means around their 10% and 90% points. Its count includes its share of the bonds, so a formally empty shell has one too.", "What a shell has below the lowest energy that is counted, as in the 2s bands of N, O and F, is left out, so its count can be short.", "In our tests against measurement (in arXiv:1505.05245 and arXiv:2007.11150), r²SCAN put the d states of Zn and Cd 1.6 to 3.2 eV too high.", "Energies are from the valence-band top, and states are counted down to −12 eV, or −17 for Zn 3d. A shell may have gaps between its marks, so its centre is a mean and needn't be a level. Weight in a distant band can pull a mark far out, and the centre too.", "The shares of the highest filled and the lowest empty state are means over any states that are degenerate with them. Those within 0.3 eV can differ, since a flatter band nearby can outweigh that state.", "The rest of the states lies in shells that aren't named, such as most elements' outer s, or in no orbital, as between the atoms. Most metals' empty p shells aren't projected on, so their neighbours' counts and shares take in part of that weight."], "caution": "The crystal's structure or ground state is in some doubt; see the notes after the results.", "structure": {"cell": {"a": 6.877, "b": 7.239, "c": 15.157, "alpha": 93.06, "beta": 95.06, "gamma": 95.75}, "sites": [["N", "2i", 0.0067, 0.2324, 0.284], ["N", "2i", 0.1469, 0.2149, 0.4545], ["N", "2i", 0.1907, 0.7317, 0.0791], ["H", "2i", 0.0399, 0.1487, 0.8648], ["H", "2i", 0.0652, 0.3967, 0.8721], ["H", "2i", 0.1107, 0.7309, 0.2074], ["H", "2i", 0.1689, 0.2441, 0.0011], ["H", "2i", 0.1726, 0.6939, 0.3549], ["H", "2i", 0.1759, 0.2245, 0.6761], ["H", "2i", 0.2474, 0.2282, 0.1609], ["H", "2i", 0.2597, 0.7049, 0.6705], ["H", "2i", 0.3057, 0.6742, 0.5111], ["H", "2i", 0.3628, 0.7705, 0.7984], ["H", "2i", 0.3697, 0.1719, 0.5494], ["H", "2i", 0.3887, 0.6584, 0.1799], ["H", "2i", 0.4438, 0.7564, 0.9563], ["H", "2i", 0.4317, 0.5754, 0.0721], ["H", "2i", 0.495, 0.8141, 0.1076], ["Zn", "2i", 0.2837, 0.2124, 0.3412], ["C", "2i", 0.0404, 0.7451, 0.563], ["C", "2i", 0.0398, 0.7284, 0.1403], ["C", "2i", 0.0497, 0.7654, 0.8063], ["C", "2i", 0.052, 0.2427, 0.0445], ["C", "2i", 0.0816, 0.721, 0.4078], ["C", "2i", 0.0962, 0.2336, 0.1345], ["C", "2i", 0.1105, 0.7385, 0.6554], ["C", "2i", 0.1092, 0.2345, 0.6093], ["C", "2i", 0.1439, 0.7474, 0.9913], ["C", "2i", 0.1581, 0.7107, 0.4951], ["C", "2i", 0.2195, 0.2048, 0.5382], ["C", "2i", 0.2453, 0.7628, 0.8415], ["C", "2i", 0.2913, 0.7547, 0.9313], ["C", "2i", 0.3871, 0.6932, 0.111], ["Cl", "2i", 0.4448, 0.9767, 0.3065], ["Cl", "2i", 0.4591, 0.4853, 0.3327]], "relaxed_in": "r²SCAN+rVV10", "starting_structure": "a measured one from the Crystallography Open Database"}, "values": {"filled_shells": {"N 2p": {"electrons_per_atom": 3.3, "centre_eV": -5.32, "lower_mark_eV": -9.0, "upper_mark_eV": -1.4}, "H 1s": {"electrons_per_atom": 0.7, "centre_eV": -6.23, "lower_mark_eV": -9.7, "upper_mark_eV": -3.8}, "Zn 3d": {"electrons_per_atom": 10.0, "centre_eV": -6.06, "lower_mark_eV": -6.7, "upper_mark_eV": -4.4}, "C 2p": {"electrons_per_atom": 2.7, "centre_eV": -5.62, "lower_mark_eV": -9.4, "upper_mark_eV": -2.1}, "Cl 3p": {"electrons_per_atom": 5.7, "centre_eV": -2.35, "lower_mark_eV": -4.4, "upper_mark_eV": -1.7}}, "shares_within_0.3_eV_of_the_valence_band_top_percent": {"C 2p": 57, "N 2p": 33, "H 1s": 8, "the rest": 1}, "shares_within_0.3_eV_of_the_conduction_band_bottom_percent": {"C 2p": 61, "N 2p": 33, "Cl 3p": 1, "H 1s": 1, "the rest": 3}, "shares_of_the_highest_filled_state_percent": {"C 2p": 53, "N 2p": 37, "H 1s": 9, "the rest": 1}, "shares_of_the_lowest_empty_state_percent": {"C 2p": 61, "N 2p": 32, "H 1s": 1, "Cl 3p": 1, "the rest": 4}}, "ground_state": {"method": "r²SCAN+rVV10", "program": "our DFT code", "energy_above_hull_meV_per_atom": 188, "magnetic_order": "none"}, "notes_on_the_results": {"notes": ["The remaining notes are on the crystal's structure and ground state.", "In our tests on crystals of molecules, so narrow a gap in r²SCAN+rVV10 was typically 25 to 40% narrower than HSE06's, which may itself be too narrow."]}, "run_times": {"this_property": ["Our DFT code, r²SCAN+rVV10 single point with density of states (70 atoms, 48 k-points, 256-point k-mesh for the density of states): 6.7 min on 16 vCPUs (Intel Xeon)."]}}